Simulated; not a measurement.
{"formula": "C7H9NO2", "space_group": "P-1", "property": "relaxed structure and formation energy", "method": {"name": "r²SCAN+rVV10", "program": "dft", "known_error": "On molecular and organic crystals with hydrogen in our tests, none with a Hubbard U, it put 14 formation energies 0.1 eV per atom below their measured enthalpies, and made volumes 5% too small, on average. Its competing phases and elements may have used any of our builds. Put on one zero, their energies agreed within 0.13 meV per atom in nine of ten, but about one magnetic run in fifty ended in another state."}, "notes": ["The hull is built from a list of measured and predicted phases of these elements, in the same method. Most of those were relaxed by a learned potential and then loosely by DFT, which in a few left the potential's cell as it was.", "The formation energy leaves out zero-point energy, which matters with so much hydrogen.", "The cohesive energy is relative to free atoms, and not to free molecules.", "An organic compound can lie far above the hull and still keep, since its bonds change only over high barriers.", "The groups are judged by their atoms' distances, and leave out bonds to metals.", "A label such as C1 counts that element's sites, in the structure's order.", "The formation energy is relative to graphite, H₂ molecules, O₂ molecules and N₂ molecules.", "Our list of phases has no other structure of this formula, so none was compared.", "In a crystal of molecules, the gap in r²SCAN+rVV10 was typically 35 to 45% narrower than by G₀W₀ in our tests."], "values": {"formation_energy_eV_per_atom": -0.261, "energy_above_hull_meV_per_atom": 190, "cohesive_energy_eV_per_atom": 4.76, "band_gap_eV": 3.89, "gap_is_direct": false, "least_direct_gap_eV": 3.9, "density_g_per_cm3": 1.5, "volume_Å3_per_atom": 8.1, "magnetic_order": "none", "covalent_groups_of_non_metals_per_formula_unit": {"C7H9NO2": 1}, "dimensions_of_bonding": 0, "is_polar": false, "nearest_neighbours_Å": {"H–O": 0.98, "C–H": 1.08, "C–N": 1.34}, "neighbours": {"C1 and C4": "2 H at 1.09 to 1.10 Å (107 to 108° apart), 1 O at 1.41 to 1.43 Å and 1 C at 1.50 to 1.51 Å (O–C–C 110 to 115°)", "C2 and C7": "1 N at 1.34 Å and 2 C at 1.39 to 1.51 Å", "C3, C5 and C6": "1 H at 1.08 to 1.09 Å and 2 C at 1.39 Å (C–C–C 119°)", "H1, H2, H5, H6, H7, H8 and H9": "1 C at 1.08 to 1.10 Å", "H3": "1 O at 0.98 Å, facing 1 O at 1.78 Å (O–H···O 172°)", "H4": "1 O at 1.00 Å, facing 1 N at 1.71 Å (O–H···N 174°)", "O1 and O2": "1 H at 0.98 to 1.00 Å and 1 C at 1.41 to 1.43 Å", "N": "2 C at 1.34 Å (119° apart)"}, "lowest_mixture_of_other_formulas": [{"formula": "NH3·H2O", "space_group": "Pbca", "share_of_atoms": 0.368, "formation_energy_eV_per_atom": -0.675}, {"formula": "C", "share_of_atoms": 0.342}, {"formula": "H2O", "space_group": "R-3", "share_of_atoms": 0.158, "formation_energy_eV_per_atom": -1.067, "structure_is_from": "the Materials Project"}, {"formula": "CH4", "space_group": "I-43m", "share_of_atoms": 0.132, "formation_energy_eV_per_atom": -0.258, "structure_is_from": "the Materials Project"}], "energy_above_that_mixture_meV_per_atom": 190}, "measured": ["Measured at 294 K: a = 6.873 Å, b = 7.227 Å, c = 7.471 Å, α = 80.41°, β = 80.27° and γ = 67.12° (Bell et al., Acta Crystallographica C, 1996; COD 2005486). The relaxed volume is 8.1% smaller. In the measured cell, the relaxed fractional coordinates put every atom but H within 0.11 Å of its measured place, and every H within 0.25 Å. A measured place of H is often rough, above all where it was found with X-rays, which hardly see H and put it too near the atom that it is bonded to.", "Measured: volume 8.81 Å³/atom (294 K, diffraction)."], "structure": {"cell": {"a": 6.735, "b": 6.958, "c": 7.304, "alpha": 79.25, "beta": 79.58, "gamma": 67.28}, "sites": [["C", "2i", 0.0086, 0.4115, 0.2722], ["C", "2i", 0.2505, 0.3175, 0.2279], ["C", "2i", 0.3114, 0.8389, 0.8711], ["C", "2i", 0.3854, 0.7856, 0.2094], ["C", "2i", 0.3864, 0.2564, 0.3676], ["C", "2i", 0.3905, 0.8238, 0.6831], ["C", "2i", 0.4574, 0.7741, 1.0026], ["H", "2i", 0.0378, 0.6238, 0.5774], ["H", "2i", 0.0665, 0.6574, 0.8048], ["H", "2i", 0.0909, 0.7807, 0.24], ["H", "2i", 0.1601, 0.3342, 0.8839], ["H", "2i", 0.1389, 0.9011, 0.9152], ["H", "2i", 0.2784, 0.8744, 0.5785], ["H", "2i", 0.3155, 0.2709, 0.5125], ["H", "2i", 0.4547, 0.6266, 0.2846], ["H", "2i", 0.4583, 0.8819, 0.2549], ["O", "2i", 0.0672, 0.3662, 0.7808], ["O", "2i", 0.16, 0.876, 0.2574], ["N", "2i", 0.3278, 0.3014, 0.0467]], "relaxed_in": "r²SCAN+rVV10", "before_relaxation": {"source": "a measured one from the Crystallography Open Database", "space_group": "P-1", "cell": {"a": 6.873, "b": 7.227, "c": 7.471, "alpha": 80.41, "beta": 80.27, "gamma": 67.12}, "sites": [["C", "2i", 0.0172, 0.406, 0.2669], ["C", "2i", 0.255, 0.3159, 0.2243], ["C", "2i", 0.3157, 0.8383, 0.8694], ["C", "2i", 0.3876, 0.7776, 0.2013], ["C", "2i", 0.3887, 0.2531, 0.3608], ["C", "2i", 0.394, 0.8254, 0.6874], ["C", "2i", 0.4579, 0.7715, 0.9987], ["H", "2i", 0.022, 0.6252, 0.604], ["H", "2i", 0.0479, 0.6529, 0.8016], ["H", "2i", 0.1115, 0.7836, 0.2409], ["H", "2i", 0.143, 0.3486, 0.8553], ["H", "2i", 0.17, 0.8909, 0.9047], ["H", "2i", 0.3016, 0.8691, 0.5981], ["H", "2i", 0.3329, 0.2637, 0.4828], ["H", "2i", 0.4387, 0.6406, 0.2617], ["H", "2i", 0.454, 0.8531, 0.2482], ["O", "2i", 0.0593, 0.3808, 0.7791], ["O", "2i", 0.1654, 0.865, 0.2479], ["N", "2i", 0.3312, 0.3032, 0.0465]]}}, "notes_on_the_results": {"notes": ["DFT reaches this structure both by itself and after a learned potential has taken the relaxation's first steps. No distortion of lower symmetry was looked for, except any that an order of spins or orbitals brings, so the crystal may be unstable against one.", "Its volume ends 8% smaller than in the measured structure from which it began. The calculation leaves out thermal and zero-point expansion.", "The strongest bonds, judged by their lengths, form separate C₇H₉O₂N groups, and the shortest contact between those is H–N at 1.71 Å. Between atoms other than H it is O–N at 2.71 Å.", "No moments survive from a start with parallel spins.", "The band gap is indirect, from a point near k = (−0.17, 0.09, 0.16) to the zone-boundary point k = (0.5, 0, 0). The least direct gap lies at the zone-boundary point k = (0.5, 0, 0). Here k is in the reciprocal axes of the conventional cell."]}, "run_times": {"relaxation_and_ground_state": ["The learned potential PET-MAD, first guess at the structure, which DFT may not use (38 atoms): 20 s on 4 vCPUs (Intel Xeon).", "r²SCAN+rVV10 single point, 2 runs (38 atoms, 36 k-points, spin-polarised): 8 to 10 s each on 16 vCPUs (AMD EPYC).", "r²SCAN+rVV10 relaxation, 5 runs (38 atoms): from 8 s (36 k-points, 2 steps) to 26 s (36 k-points, 15 steps) on 16 vCPUs, summing to 74 s.", "r²SCAN+rVV10 single point with band energies, 3 runs (38 atoms, 36 k-points): from 7 s (bands at 38 k-points) to 11 s (bands at 126 k-points) on 16 vCPUs (AMD EPYC), summing to 25 s.", "Together these used 33 vCPU-minutes."]}}